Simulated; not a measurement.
{"formula": "DyMoO4Cl", "space_group": "C2/m", "property": "electronic permittivity and Born charges", "method": {"name": "HSE06 perturbation theory, with the ions held, on the structure from r²SCAN", "program": "our DFT code", "known_error": "In our tests of HSE06 on 19 crystals without moments, the electronic permittivity was typically 2% from the measured one, and at worst 35% too low, but no tested crystal had 4f in the core."}, "notes": ["The indices and the reflectance, at normal incidence, hold well below the gap and above the vibrations, and the polarisability is by Clausius and Mossotti's relation. A single permittivity is a mean over directions, and the single index and the reflectance follow from the mean electronic permittivity. The principal indices are listed lowest first, and the birefringence is their spread.", "Tensors have x along a and y in the plane of a and b, and a Born tensor is that of the atom at its site's listed position, with a row for each direction of the field. An element's sites are numbered in the structure's order.", "The structure's stability wasn't tested in HSE06.", "The remaining notes are on the crystal's structure and ground state.", "Dy is calculated as trivalent, with its 4f electrons held in the core, so their moment and levels are left out. Its PAW file is pslibrary's, regenerated with an added f projector that was set by agreement with VASP.", "The gap in r²SCAN is usually too narrow, but the 4f levels that are left out, above all Pr's and Tb's, can really lie inside a wide gap, and make the real one narrower still."], "structure": {"cell": {"a": 10.223, "b": 7.224, "c": 6.82, "beta": 107.25}, "sites": [["Dy", "4i", 0.2229, 0, 0.1105], ["Mo", "4i", 0.3625, 0, 0.7315], ["O", "4i", 0.2953, 0, 0.4654], ["O", "4i", 0.4584, 0, 0.2007], ["O", "8j", 0.1997, 0.3106, 0.1529], ["Cl", "4i", 0.0092, 0, 0.7636]], "relaxed_in": "r²SCAN", "starting_structure": "a calculated one from the Materials Project"}, "values": {"electronic_permittivity": 3.35, "refractive_index": 1.83, "principal_refractive_indices": [1.766, 1.852, 1.87], "birefringence": 0.104, "reflectance_below_the_gap": 0.086, "electronic_polarisability_Å3_per_formula_unit": 12.6, "electronic_permittivity_tensor": [[3.49, 0, 0.03], [0, 3.12, 0], [0.03, 0, 3.44]], "born_charges_e": [{"site": "Dy", "mean": 4.53, "tensor": [[4.82, 0, 0.07], [0, 4.26, 0], [0.04, 0, 4.51]]}, {"site": "Mo", "mean": 4.5, "tensor": [[4.6, 0, 0.07], [0, 4.11, 0], [-0.11, 0, 4.78]]}, {"site": "O1", "mean": -1.85, "tensor": [[-0.73, 0, -0.25], [0, -0.69, 0], [-0.29, 0, -4.13]]}, {"site": "O2", "mean": -1.88, "tensor": [[-3.84, 0, -0.94], [0, -0.69, 0], [-0.68, 0, -1.11]]}, {"site": "O3", "mean": -2.05, "tensor": [[-1.62, 0.88, 0.62], [0.91, -3.12, -0.87], [0.67, -0.62, -1.42]]}, {"site": "Cl", "mean": -1.19, "tensor": [[-1.62, 0, -0.2], [0, -0.75, 0], [-0.3, 0, -1.2]]}]}, "ground_state": {"method": "r²SCAN", "program": "our DFT code", "energy_above_hull_meV_per_atom": 0, "magnetic_order_without_4f_moments": "none"}, "run_times": {"this_property": ["Our DFT code, HSE06 single point (14 atoms, 12 k-points): 33 s on 16 vCPUs (Intel Xeon).", "Our DFT code, HSE06 DFPT permittivity and Born charges with their ground state (14 atoms, 12 k-points): 2.1 min on 16 vCPUs (Intel Xeon).", "Together these used 42 vCPU-minutes."]}}